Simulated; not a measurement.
{"formula": "Sn2S3", "space_group": "Pnma", "property": "relaxed structure and ground state", "method": {"name": "RPBE", "program": "dft", "in_general": "The crystal is relaxed with density functional theory in a plane-wave PAW code, using RPBE, a GGA functional, with spin. DFT starts from a learned potential's guess (PET-MAD or PET-OMat) where that lies near the starting structure, and from the starting structure too where the guess goes far. A few collinear magnetic orders are tried wherever a moment survives, and the relaxation keeps the starting symmetry unless such an order lowers it. All this is at 0 K, for perfectly ordered crystals, without zero-point energy, spin–orbit coupling, a Hubbard U or long-range dispersion forces."}, "caution": "Some of these results are doubtful; see the notes after them.", "structure": {"cell": {"a": 10.603, "b": 3.792, "c": 18.215}, "sites": [["Sn", "4c", 0.1184, 0.25, 0.1512], ["Sn", "4c", 0.1278, 0.25, 0.549], ["S", "4c", 0.0347, 0.25, 0.4168], ["S", "4c", 0.2111, 0.25, 1.0156], ["S", "4c", 0.2176, 0.25, 0.6821]], "relaxed_in": "RPBE", "starting_structure": "a measured one from the Crystallography Open Database", "before_relaxation": {"space_group": "Pnma", "cell": {"a": 8.878, "b": 3.751, "c": 14.02}, "sites": [["Sn", "4c", 0.0149, 0.25, 0.1694], ["Sn", "4c", 0.1649, 0.25, 0.552], ["S", "4c", 0.0195, 0.25, 0.3936], ["S", "4c", 0.1612, 0.25, 0.9952], ["S", "4c", 0.2863, 0.25, 0.7125]]}}, "values": {"volume_Å3_per_atom": 36.62, "density_g_per_cm3": 3.03, "formation_energy_eV_per_atom": -0.37, "band_gap_eV": 1.48, "least_direct_gap_eV": 1.51, "magnetic_order": "none"}, "measured": ["The calculation began from the structure of COD 9011236 (Kniep et al., Acta Crystallographica B, 1982, doi:10.1107/S0567740882007808)."], "notes_on_the_results": {"notes": ["Relaxed Sn₂S₃: space group Pnma, 20 atoms in the primitive cell, 36.62 Å³ per atom, 3.03 g/cm³", "Neighbours: Sn1 has 3 S (2 at 2.63 and 1 at 2.66 Å) [SnS₃ trigonal pyramid]. Sn2 has 6 S (2 at 2.60, 2 at 2.62 and 2 at 2.64 Å) [SnS₆ octahedron]. S1 has 3 Sn (1 at 2.60 and 2 at 2.64 Å). S2 has 3 Sn (2 at 2.62 and 1 at 2.66 Å). S3 has 3 Sn (1 at 2.60 and 2 at 2.63 Å). The shortest Sn–Sn distance is 3.76 Å.", "The strongest bonds, judged by their lengths, form chains, and the shortest contact between those is S–S at 4.89 Å.", "DFT ends in this structure from a learned potential's guess, which lay near the starting structure.", "Formation energy: −0.370 eV per atom, from grey Sn (space group Fd-3m) and orthorhombic S₈ (space group Fddd).", "Magnetism: no moments survive from a start with parallel spins.", "Band gap (RPBE): 1.48 eV, indirect, from a point near k = (0.17, 0, 0) to the zone-boundary point k = (0.5, 0, 0). At their nearest, the two edges' k-points lie 0.20 Å⁻¹ apart. The least direct gap is 1.51 eV, at a point near k = (0.33, 0, 0). Here k is in the reciprocal axes of the conventional cell."], "on_the_method": {"caveats": ["Its layers, chains or molecules are all but unbound in this functional, so its volume probably depends on where the relaxation stopped."]}}, "run_times": {"this_calculation": ["RPBE single point (20 atoms, 20 k-points, spin-polarised): 35 s on 4 vCPUs (Intel Xeon).", "RPBE relaxation, 3 runs (20 atoms): from 10 s (36 k-points, 2 steps) to 30 s (42 k-points, 13 steps) on 16 vCPUs, summing to 51 s.", "RPBE single point with band energies (20 atoms, 16 k-points, bands at 46 k-points): 14 s on 16 vCPUs (Intel Xeon).", "RPBE single point with band energies, 2 runs (20 atoms, 16 k-points): 20 s (bands at 7 k-points) and 26 s (bands at 21 k-points) on 4 vCPUs (Intel Xeon).", "Together these used 23 vCPU-minutes."]}}